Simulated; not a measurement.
{"material": "amorphous Al₆₃Si₃₇ oxynitride with 50% N", "nominal_atomic_percent": {"Al": 26.83, "N": 28.71, "O": 28.71, "Si": 15.76}, "how_its_cells_were_made": "The learned potential PET-MAD-S 1.6 cooled 6 melts of about 101 atoms (starting temperature 3700 to 4000 K) at 82 to 89 K/ps, with its pressure corrected to DFT's, to 45% of their starting temperature, and then to 300 K in a few ps. VASP, in r²SCAN+rVV10 without spin, then relaxed each glass's atoms and volume at 0 K. Springs kept the hot anions from pairing. So fast a quench leaves more disorder than a real glass has, and the composition may really crystallise or unmix.", "cell": "Number 6 of 6. One cell's values scatter about the glass's.", "atoms_in_the_cell": {"Al": 27, "N": 29, "O": 29, "Si": 16}, "structure": {"method": "A learned potential's quench, last relaxed in r²SCAN+rVV10 by our DFT code.", "cubic_cell_side_angstrom": 10.32, "positions_angstrom": {"Al": [[2.44, 9.24, 6.82], [3.4, 4.02, 1.01], [7.75, 1.13, 4.39], [5.95, 2.67, 1.82], [10.26, 7.93, 8.53], [8.23, 8.64, 3.48], [5.98, 9.87, 0.7], [10.31, 3.18, 6.32], [1.0, 4.42, 3.43], [3.99, 1.02, 10.25], [8.73, 6.12, 2.37], [8.75, 1.03, 1.74], [5.93, 8.57, 5.82], [4.98, 4.11, 6.3], [2.01, 5.55, 6.02], [4.27, 4.81, 3.78], [9.92, 9.0, 5.66], [5.63, 8.69, 8.58], [9.63, 2.0, 9.0], [6.75, 5.96, 7.85], [7.84, 3.45, 6.81], [4.33, 0.29, 4.58], [2.58, 8.37, 9.76], [7.1, 5.95, 4.88], [5.26, 3.39, 8.82], [5.61, 1.21, 6.57], [5.9, 7.4, 2.51]], "N": [[2.62, 2.2, 1.05], [7.5, 2.37, 2.83], [6.38, 9.89, 7.2], [4.39, 3.35, 2.63], [6.78, 7.76, 4.37], [4.01, 8.84, 5.42], [4.97, 8.85, 1.89], [7.84, 5.34, 6.49], [5.07, 5.07, 7.94], [3.43, 0.54, 3.08], [7.9, 7.71, 1.92], [2.42, 8.37, 2.93], [8.21, 5.18, 3.78], [10.07, 6.21, 7.91], [1.05, 1.42, 9.24], [0.24, 6.42, 2.49], [8.68, 2.69, 5.26], [0.39, 4.81, 5.48], [9.97, 3.44, 2.69], [2.25, 4.94, 2.12], [6.15, 2.84, 7.21], [9.37, 3.54, 7.98], [4.08, 1.75, 5.67], [3.3, 4.37, 5.4], [1.63, 2.45, 6.73], [0.09, 4.82, 0.11], [7.71, 5.53, 9.34], [5.88, 3.62, 0.19], [2.66, 9.96, 0.5]], "O": [[8.29, 0.02, 3.15], [9.56, 8.25, 10.09], [1.73, 7.09, 0.23], [3.74, 2.28, 8.88], [1.6, 8.54, 8.29], [8.56, 10.24, 5.64], [9.49, 7.29, 5.54], [8.48, 1.01, 8.17], [5.36, 1.18, 1.09], [5.02, 10.07, 9.51], [1.94, 6.96, 4.79], [3.07, 0.24, 7.72], [9.19, 8.91, 7.49], [2.03, 2.69, 3.92], [8.99, 2.4, 0.33], [4.09, 7.56, 9.08], [6.1, 0.53, 4.85], [2.62, 6.15, 7.49], [6.78, 8.31, 9.88], [6.06, 7.47, 7.26], [3.33, 4.99, 9.86], [10.05, 8.71, 3.77], [8.16, 4.71, 1.31], [0.17, 0.64, 1.46], [5.92, 5.96, 1.42], [4.37, 6.62, 3.63], [5.73, 4.81, 4.87], [7.81, 10.15, 0.69], [1.18, 9.58, 5.78]], "Si": [[6.79, 5.04, 0.39], [9.52, 3.74, 1.11], [2.29, 1.62, 8.07], [3.4, 9.49, 2.06], [1.44, 0.97, 0.54], [8.15, 8.51, 0.43], [0.93, 7.68, 3.38], [3.74, 5.94, 8.62], [8.09, 10.1, 7.25], [2.75, 2.72, 5.47], [9.51, 5.9, 6.31], [8.51, 3.53, 3.68], [9.41, 5.06, 8.96], [3.34, 7.75, 4.23], [1.2, 5.86, 1.11], [3.12, 2.13, 2.7]]}}, "density": {"method": "The volume that VASP's r²SCAN+rVV10 gave after the learned potential's quench.", "known_error": "It was 4% from the measured density (root mean square) in 45 oxide glasses and dense films.", "g_per_cm3": 3.09}, "thermal_conductivity": {"method": "Calculated by the harmonic theory of Allen and Feldman, in r²SCAN+rVV10 without spin, by our plane-wave PAW DFT code. That relaxed the cell's atoms again at its volume, to 0.003 eV/Å, and found its force constants by perturbation theory, at 500 eV and Γ. They were interpolated to 4×4×4 wavevectors, with the long-ranged forces of the Born charges. A mode's diffusivity sums its couplings to the others by the heat flux, and we gave that sum's delta function a Gaussian's standard deviation of 1.6 meV, which is four spacings of the lower half of the modes. The modes have Bose–Einstein statistics, and the structure is frozen at every temperature. Anharmonicity, the long free paths of sound waves, any electrons' heat and a film's interfaces are left out.", "known_error": "It usually reads low, and it failed its check on films. For about 55 bulk oxide glasses at room temperature, it gave a median 0.8 of the measured value, and 0.65 to 1.1 for eight in ten. About a quarter of those were measured as diffusivities, which we multiplied by our own heat capacities. For 19 oxide and nitride films the median was 0.8 too, but that range was 0.5 to 1.6, and it predicted the changes between one laboratory's films no better than assuming none. In–Zn and In–Ga–Zn oxides read 0.45 to 0.75, and no oxide of Hf or Zr could be checked. Other temperatures are nearly unchecked, and the cold values can be much lower still, as Si₃N₄'s was at 100 K.", "cautions": ["Some of these results are doubtful; see the notes after them."], "at_300_k_w_per_m_k": 1.39, "along_x_y_and_z_at_300_k_w_per_m_k": [1.32, 1.41, 1.45], "by_temperature_w_per_m_k": {"100 K": 0.514, "150 K": 0.832, "200 K": 1.08, "250 K": 1.26, "300 K": 1.39, "400 K": 1.57, "500 K": 1.67, "600 K": 1.74}, "notes_on_the_results": {"cautions": ["In this cell, halving or doubling the Gaussian changes the value at 100 K by 13%."]}}, "dielectric_response": {"method": "Perturbation theory in r²SCAN+rVV10 by our DFT code, on a shifted 2×2×2 mesh, with the ions' part from the harmonic modes at Γ. One soft mode can dominate that part in a cell.", "known_error": "These weren't themselves checked against measurements. In 356 oxide cells both constants were a median 2% above those of a method in VASP, whose static constant erred by about 25% against measured oxides. That one was 1.6 to 1.8 times too high for five of nine films with much La or Zr, and only 0.4 to 0.6 of the four highest measured constants, those of Nb₂O₅, SrTa₂O₆, LaLuO₃ and a bismuth borate.", "electronic_dielectric_constant": 3.48, "static_dielectric_constant": 9.9, "mean_born_charges_e": {"Al": 2.78, "N": -2.34, "O": -2.0, "Si": 3.15}}, "run_times": ["r²SCAN+rVV10 relaxation, perturbation theory with a field and Allen–Feldman sums in our DFT code (101 atoms): 362 s on 16 vCPUs (AMD EPYC)."]}